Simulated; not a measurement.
{"formula": "BaP2", "space_group": "Pc", "property": "spin–orbit splittings at the band edges", "method": {"name": "r²SCAN with spin–orbit coupling", "program": "dft", "known_error": "In our tests on 11 semiconductors with no atom heavier than tellurium, r²SCAN's split-off energies were typically 5% under the measured ones (in Carrier and Wei, arXiv:cond-mat/0403409), while its gaps are usually too narrow, and its spin splittings have had only one test against measurement (Sakano et al., arXiv:1205.3005)."}, "notes": ["The bands, and so the gap, were made self-consistent with spin–orbit coupling, with no atom moved."], "caution": "The crystal's structure or ground state is in some doubt; see the notes after the results.", "structure": {"cell": {"a": 6.425, "b": 12.165, "c": 7.712, "beta": 127.36}, "sites": [["Ba", "2a", 0, 0.0887, 0], ["Ba", "2a", 0.2734, 0.2521, 0.6042], ["Ba", "2a", 0.5463, 0.4106, 0.2132], ["P", "2a", 0.0966, 0.4581, 0.2756], ["P", "2a", 0.4494, 0.047, 0.9341], ["P", "2a", 0.5906, 0.1221, 0.4574], ["P", "2a", 0.7056, 0.1424, 0.236], ["P", "2a", 0.8416, 0.3578, -0.0189], ["P", "2a", 0.951, 0.3743, 0.7549]], "relaxed_in": "r²SCAN+rVV10", "starting_structure": "a guess, made by putting other elements into another crystal's structure, and relaxing or resizing it with learned potentials"}, "values": {"r²SCAN_gap_without_the_coupling_eV": 0.75, "r²SCAN_gap_with_the_coupling_eV": 0.75, "valence_top_at": "Γ", "conduction_bottom_at": "Γ", "valence_spin_splitting_meV": 0, "valence_spin_splitting_coefficient_α_eV_Å": "under 0.05", "conduction_spin_splitting_meV": 0, "conduction_spin_splitting_coefficient_α_eV_Å": "under 0.05"}, "ground_state": {"method": "r²SCAN+rVV10", "program": "dft", "energy_above_hull_meV_per_atom": 0, "magnetic_order": "none"}, "notes_on_the_results": {"notes": ["Without the coupling, neither edge is a threefold level that lies clear of the other bands, so no split-off energy is given.", "Spins at the valence edge: the band's two branches lie within 1 meV of each other. Near Γ they have no splitting that is linear in k, or one with a coefficient under 0.05 eV Å. The fit gives about 0.017, which is too small to be resolved here.", "Spins at the conduction edge: the band's two branches lie within 1 meV of each other. Near Γ they have no splitting that is linear in k, or one with a coefficient under 0.05 eV Å. The fit gives about 0.007, which is too small to be resolved here.", "The remaining notes are on the crystal's structure and ground state.", "The crystal's relaxation moved far from the starting structure.", "The crystal's structure is within 0.1 Å of space group P2_1/c.", "At its size, the gap in r²SCAN+rVV10 is typically 20 to 40% too narrow, by our tests, and can be under half the real one."]}, "run_times": {"this_property": ["r²SCAN single point (18 atoms, 18 k-points): 16 s on 4 vCPUs (AMD EPYC).", "r²SCAN single point (18 atoms, 84 k-points): 16 s on 16 vCPUs (AMD EPYC).", "r²SCAN single point with band energies (18 atoms, 48 k-points, bands at 122 k-points): 27 s on 16 vCPUs (AMD EPYC).", "r²SCAN single point with band energies (18 atoms, 48 k-points, bands at 5 k-points): 33 s on 4 vCPUs (AMD EPYC).", "r²SCAN+SOC single point with band energies (18 atoms, 40 k-points, with a search for the band edges over many further k-points): 2.7 min on 16 vCPUs (AMD EPYC).", "Together these used 58 vCPU-minutes."]}}